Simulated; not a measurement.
{"formula": "C17H20AlNS", "space_group": "P-1", "property": "effective masses", "method": {"name": "r²SCAN+rVV10 without spin–orbit coupling or phonons, as the bare bands' conductivity masses, averaged over each edge's carriers at 300 K", "program": "The DFT code and BoltzTraP2 26.3.1"}, "notes": ["A carrier's mass is the harmonic mean over directions.", "The distance to the next band is the least at one k-point, among the states within 0.1 eV of the edge.", "A density-of-states mass gives the effective density of states at 300 K, and can lie under the conductivity mass where a band isn't parabolic.", "Coordinates of k are in the reciprocal axes of the conventional cell.", "The remaining notes are on the crystal's structure and ground state.", "In a crystal of molecules, the gap in r²SCAN+rVV10 was typically 35 to 45% narrower than by G₀W₀ in our tests."], "caution": "Some of these results are doubtful; see the notes after them.", "structure": {"cell": {"a": 8.34, "b": 10.114, "c": 11.045, "alpha": 61.97, "beta": 72.32, "gamma": 72.11}, "sites": [["N", "2i", 0.0055, 0.152, 0.2456], ["H", "2i", 0.0429, 0.2799, 0.8705], ["H", "2i", 0.0589, 0.7512, 0.5484], ["H", "2i", 0.152, 0.4537, 0.2691], ["H", "2i", 0.1663, 0.5531, 0.458], ["H", "2i", 0.1294, 0.4855, 0.1037], ["H", "2i", 0.1823, 0.0861, 0.5141], ["H", "2i", 0.2202, 0.695, 0.2015], ["H", "2i", 0.2536, 0.8916, 0.2612], ["H", "2i", 0.2809, 0.0565, 0.8851], ["H", "2i", 0.2611, 0.9351, 0.462], ["H", "2i", 0.2918, 0.2674, 0.5239], ["H", "2i", 0.3352, 0.4445, 0.1391], ["H", "2i", 0.3576, 0.48, 0.8714], ["H", "2i", 0.3095, 0.1705, 1.0078], ["H", "2i", 0.4011, 0.0437, 0.4458], ["H", "2i", 0.4506, 0.0233, 0.1112], ["H", "2i", 0.4693, 0.2858, 0.7767], ["H", "2i", 0.4903, 0.3261, 0.4565], ["H", "2i", 0.454, 0.1793, 0.6256], ["H", "2i", 0.4843, 0.212, 0.0306], ["Al", "2i", 0.2331, 0.1931, 0.2424], ["C", "2i", 0.0064, 0.0307, 0.2183], ["C", "2i", 0.0313, 0.192, 0.8456], ["C", "2i", 0.1184, 0.7938, 0.1957], ["C", "2i", 0.1444, 0.7527, 0.7618], ["C", "2i", 0.1452, 0.9584, 0.8198], ["C", "2i", 0.1466, 0.6479, 0.5998], ["C", "2i", 0.1386, 0.9036, 0.2281], ["C", "2i", 0.1648, 0.0682, 0.8535], ["C", "2i", 0.1995, 0.6292, 0.7168], ["C", "2i", 0.209, 0.5371, 0.5483], ["C", "2i", 0.2073, 0.4152, 0.185], ["C", "2i", 0.2726, 0.0515, 0.4337], ["C", "2i", 0.3174, 0.4976, 0.7793], ["C", "2i", 0.3268, 0.4054, 0.6099], ["C", "2i", 0.3799, 0.3881, 0.7258], ["C", "2i", 0.394, 0.2878, 0.5518], ["C", "2i", 0.385, 0.1422, 0.0854], ["S", "2i", 0.2905, 0.7973, 0.8126]], "relaxed_in": "r²SCAN+rVV10", "starting_structure": "a measured one from the Crystallography Open Database"}, "values": {"electron_mass_mₑ": 8.3, "electron_masses_by_direction_mₑ": {"at 15° from b": 3.5, "at 14° from a": 19, "at 15° from the normal to the ab plane": 41}, "electron_density_of_states_mass_mₑ": 8.7, "effective_density_of_conduction_states_at_300_K_per_cm3": 6.5e+20, "conduction_bottom_at": "zone-boundary point k = (0.5, 0, 0.5)", "distance_to_the_next_conduction_band_eV": 0.02, "hole_mass_mₑ": 12, "hole_masses_by_direction_mₑ": {"at 18° from [1−1−1]": 5.5, "at 16° from [1−11]": 22, "at 13° from [110]": 35}, "hole_density_of_states_mass_mₑ": 9.9, "effective_density_of_valence_states_at_300_K_per_cm3": 7.8e+20, "valence_top_at": "Γ", "distance_to_the_next_valence_band_eV": 0.0}, "ground_state": {"method": "r²SCAN+rVV10", "program": "dft", "energy_above_hull_meV_per_atom": 188, "magnetic_order": "none"}, "notes_on_the_results": {"notes": ["HSE06 puts the valence top at zone-boundary point k = (0, 0, 0.5), so the holes' masses may differ from these.", "The remaining notes are on the crystal's structure and ground state.", "Its volume ends 6% smaller than in the measured structure from which it began. The calculation leaves out thermal and zero-point expansion."], "on_the_method": {"known_error": "We have no test on crystals of molecules or on bands as narrow as its electrons' and holes', whose masses depend strongly on the functional, and whose real carriers often hop as small polarons."}}, "run_times": {"this_property": ["r²SCAN+rVV10 single point with band energies, 6 runs (80 atoms, 12 k-points): from 10 s (bands at 1 k-point) to 2.3 min (bands at 320 k-points) on 16 vCPUs, summing to 5.7 min.", "BoltzTraP2, band interpolation and Boltzmann transport (80 atoms, 8 bands, 555 irreducible k-points): 5 s on 4 vCPUs (AMD EPYC).", "Together these used 92 vCPU-minutes."]}}